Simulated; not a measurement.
{"formula": "RbMnAs", "space_group": "P4/nmm", "property": "phonon spectrum", "method": {"name": "harmonic phonons by finite displacements in r²SCAN+rVV10", "program": "The DFT code for the forces and phonopy 4.13 for the interpolation, with our own scripts for the force constants and sums", "known_error": "In our tests of r²SCAN on magnetic insulators, mostly with a U, the highest optical frequency at Γ, without any longitudinal shift, was typically 1% from the measured one and at worst 35% (17 crystals), and the entropy, which lacks the spins' part, up to 22% too low (4)."}, "notes": ["The force constants are from frozen waves at 6 distinct wavevectors, on a superlattice that is at least 8 Å across.", "The LO–TO splitting is from Born charges and ε∞ found by perturbation theory with PBEsol+U, on the crystal as relaxed in PBEsol+U, with a U of 3.9 eV on Mn, so the longitudinal modes and the highest frequency are less sure than the rest.", "The optical frequencies at Γ are without the shift of the longitudinal modes.", "On a superlattice under 10 Å across the displacements may be off by 5% or more, since it has few of the long waves on which they rest.", "The sums over the modes are given whether or not the crystal survives to each temperature, and leave out anharmonicity, thermal expansion and the spins' part.", "An instability between the calculated wavevectors could be missed, as could a weak one to a uniform strain.", "The Debye temperature is that of a Debye spectrum with the same mean frequency, and can lie far from the usual one, which rests on the sound waves.", "The dispersion's lines are in the reciprocal axes of the conventional cell, and run from Γ up to the wave that doubles the primitive cell. A point with * is interpolated, which is least sure for the lowest branches, and can make a real mode imaginary. At ζ = 0 the longitudinal modes have their shift for that direction. On a superlattice under 10 Å across, a low mode with * can be off by half or more, as one was in our test of HfVGe.", "The remaining notes are on the crystal's structure and ground state.", "Without a U, the gap in r²SCAN+rVV10 of a compound with moments on an open d shell can be several times too narrow.", "r²SCAN+rVV10 can choose the wrong magnetic order, or give one to a crystal that really has none."], "values": {"has_imaginary_modes": false, "highest_frequency_cm-1": 232, "optical_frequencies_at_gamma_cm-1": [75, 75, 93, 93, 94, 102, 116, 116, 158, 162, 198, 198, 199, 199, 226], "highest_longitudinal_frequency_at_gamma_cm-1": 232, "frequencies_at_zone_boundary_cm-1": {"Z": [23, 23, 42, 66, 66, 85, 98, 98, 116, 116, 116, 158, 164, 198, 198, 199, 199, 231], "X": [67, 67, 76, 76, 89, 89, 96, 96, 109, 109, 154, 154, 177, 177, 198, 198, 211, 211], "R": [68, 68, 76, 76, 76, 76, 95, 95, 117, 117, 155, 155, 177, 177, 198, 198, 210, 210], "M": [73, 73, 83, 83, 95, 95, 113, 113, 113, 113, 152, 152, 168, 168, 191, 191, 216, 216], "A": [76, 76, 79, 79, 93, 93, 113, 113, 117, 117, 152, 152, 168, 168, 191, 191, 215, 215]}, "dispersion_cm-1": {"(ζ, 0, 0)": {"ζ = 0": [0, 0, 0, 76, 76, 93, 94, 96, 102, 116, 116, 158, 162, 198, 198, 199, 226, 229], "ζ = 1/8*": [22, 24, 36, 75, 76, 85, 93, 105, 107, 115, 121, 158, 161, 197, 198, 199, 224, 227], "ζ = 1/4*": [44, 47, 68, 74, 76, 77, 92, 110, 111, 112, 132, 159, 160, 194, 198, 198, 218, 222], "ζ = 3/8*": [62, 65, 70, 75, 78, 91, 92, 104, 108, 113, 145, 159, 166, 187, 198, 198, 212, 215], "ζ = 1/2": [67, 67, 76, 76, 89, 89, 96, 96, 109, 109, 154, 154, 177, 177, 198, 198, 211, 211]}, "(ζ, ζ, 0)": {"ζ = 0": [0, 0, 0, 76, 76, 93, 94, 96, 102, 116, 116, 158, 162, 198, 198, 199, 226, 229], "ζ = 1/8*": [31, 34, 50, 73, 79, 81, 95, 106, 109, 119, 120, 156, 160, 195, 199, 200, 222, 226], "ζ = 1/4*": [59, 59, 71, 73, 86, 90, 101, 105, 113, 125, 129, 151, 159, 186, 197, 200, 214, 221], "ζ = 3/8*": [70, 70, 76, 83, 92, 97, 101, 110, 116, 124, 143, 150, 163, 175, 194, 194, 214, 217], "ζ = 1/2": [73, 73, 83, 83, 95, 95, 113, 113, 113, 113, 152, 152, 168, 168, 191, 191, 216, 216]}, "(0, 0, ζ)": {"ζ = 0": [0, 0, 0, 76, 76, 93, 93, 94, 116, 116, 120, 158, 162, 198, 198, 199, 199, 232], "ζ = 1/8*": [8, 8, 14, 74, 74, 93, 94, 94, 116, 116, 119, 158, 162, 198, 198, 199, 199, 232], "ζ = 1/4*": [15, 15, 27, 70, 70, 91, 96, 96, 116, 116, 118, 158, 163, 198, 198, 199, 199, 231], "ζ = 3/8*": [21, 21, 38, 67, 67, 87, 98, 98, 116, 116, 117, 158, 164, 198, 198, 199, 199, 231], "ζ = 1/2": [23, 23, 42, 66, 66, 85, 98, 98, 116, 116, 116, 158, 164, 198, 198, 199, 199, 231]}}, "density_of_states": {"bin_width_cm-1": 20, "percent_of_modes": [0, 2, 4, 18, 14, 17, 4, 9, 7, 14, 10, 2]}, "mean_frequency_cm-1": 130, "mean_frequency_by_element_cm-1": {"Rb": 83, "Mn": 161, "As": 144}, "debye_temperature_of_the_mean_frequency_K": 249, "widest_gap_cm-1": 0, "zero_point_energy_meV_per_atom": 24.1, "vibrational_free_energy_meV_per_atom": {"50 K": 23, "100 K": 18, "200 K": -7, "298 K": -42, "600 K": -196, "1000 K": -459}, "vibrational_entropy_J_per_K_mol_atoms": {"50 K": 5.4, "100 K": 15.5, "200 K": 30.2, "298 K": 39.6, "600 K": 56.7, "1000 K": 69.3}, "isochoric_heat_capacity_J_per_K_mol_atoms": {"50 K": 10.2, "100 K": 18.5, "200 K": 23.0, "298 K": 24.0, "600 K": 24.7, "1000 K": 24.9}, "isochoric_specific_heat_at_298_K_J_per_g_K": 0.335, "mean_on_site_force_constant_N_per_m": {"Rb": 38, "Mn": 92, "As": 103}, "rms_displacement_along_one_axis_at_298_K_Å": {"Rb": 0.127, "Mn": 0.102, "As": 0.1}, "rms_displacement_along_one_axis_at_0_K_Å": {"Rb": 0.051, "Mn": 0.048, "As": 0.044}, "rms_displacement_by_axis_at_298_K_Å": {"Rb": {"c": 0.126, "perpendicular to c": 0.127}, "Mn": {"c": 0.108, "perpendicular to c": 0.099}, "As": {"c": 0.108, "perpendicular to c": 0.095}}}, "structure": {"origin_choice": 2, "cell": {"a": 4.381, "c": 8.14}, "sites": [["Rb", "2c", 0.25, 0.25, 0.3555], ["Mn", "2a", 0.75, 0.25, 0], ["As", "2c", 0.25, 0.25, 0.8271]], "relaxed_in": "r²SCAN+rVV10", "starting_structure": "a measured one from the Crystallography Open Database"}, "ground_state": {"method": "r²SCAN+rVV10", "program": "dft", "energy_above_hull_meV_per_atom": 0, "magnetic_order": "antiferromagnetic"}, "notes_on_the_results": {"notes": ["The zone's boundary is listed only where a wave doubles the cell. The softest mode there has 39% of its kinetic energy on As, 32% on Rb and 29% on Mn, and moves the atoms mostly perpendicular to c.", "The spectrum has no gap wider than 6 cm⁻¹.", "The forces are those of its calculated antiferromagnetic order at 0 K."]}, "run_times": {"this_property": ["r²SCAN+rVV10 single point (12 atoms, 72 k-points, spin-polarised): 40 s on 4 vCPUs (AMD EPYC).", "r²SCAN+rVV10 single point, 19 runs (spin-polarised): from 12 s (12 atoms, 72 k-points) to 38 s (24 atoms, 36 k-points) on 16 vCPUs (AMD EPYC), summing to 7.0 min.", "PBEsol+U single point, 2 runs (12 atoms, spin-polarised): 11 s (32 k-points) and 22 s (144 k-points) on 4 vCPUs (Intel Xeon).", "PBEsol+U relaxation (12 atoms, 64 k-points, spin-polarised, 5 steps): 29 s on 4 vCPUs (Intel Xeon).", "PBEsol+U single point with band energies (12 atoms, 144 k-points, bands at 62 k-points, spin-polarised): 12 s on 16 vCPUs (AMD EPYC).", "PBEsol+U single point with band energies, 3 runs (12 atoms, 144 k-points, spin-polarised): from 23 s (bands at 4 k-points) to 28 s (bands at 3 k-points) on 4 vCPUs, summing to 77 s.", "PBEsol+U DFPT permittivity and Born charges with their ground state (12 atoms, 64 k-points, 300-point k-mesh for the density and further k-points of its own for the field's response, spin-polarised): 62 s on 32 vCPUs (AMD EPYC).", "phonopy, phonon spectrum and thermal properties from given force constants (6 atoms): 2 s on 4 vCPUs (AMD EPYC).", "phonopy, phonon density of states from given force constants (6 atoms): 2 s on 4 vCPUs (AMD EPYC).", "phonopy, phonon dispersion from given force constants (6 atoms): 2 s on 4 vCPUs (AMD EPYC).", "Together these used 2.7 vCPU-hours."]}}